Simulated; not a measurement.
{"material": "amorphous Al₅₄Y₃₂Sr₁₄ oxide", "nominal_atomic_percent": {"Al": 22.22, "O": 58.85, "Sr": 5.76, "Y": 13.17}, "how_its_cells_were_made": "The learned potential PET-MAD-S 1.6 cooled 6 melts of about 102 atoms (starting temperature 3800 to 4200 K) at 83 to 92 K/ps, with its pressure corrected to DFT's, to 45% of their starting temperature, and then to 300 K in a few ps. VASP, in r²SCAN+rVV10 without spin, then relaxed each glass's atoms and volume at 0 K. Springs kept the hot anions from pairing. So fast a quench leaves more disorder than a real glass has, and the composition may really crystallise or unmix.", "cells": 6, "density": {"method": "The volume that VASP's r²SCAN+rVV10 gave after the learned potential's quench.", "known_error": "It was 4% from the measured density (root mean square) in 45 oxide glasses and dense films.", "g_per_cm3": 3.97}, "thermal_conductivity": {"method": "Calculated by the harmonic theory of Allen and Feldman, in r²SCAN+rVV10 without spin, by our plane-wave PAW DFT code. That relaxed each cell's atoms again at its volume, to 0.003 eV/Å, and found its force constants by perturbation theory, at 500 eV and Γ. They were interpolated to 4×4×4 wavevectors, with the long-ranged forces of the Born charges. A mode's diffusivity sums its couplings to the others by the heat flux, and we gave that sum's delta function a Gaussian's standard deviation of 1.2 meV, which is four spacings of the lower half of the modes. The modes have Bose–Einstein statistics, and the structure is frozen at every temperature. Anharmonicity, the long free paths of sound waves, any electrons' heat and a film's interfaces are left out.", "known_error": "It usually reads low, and it failed its check on films. For about 55 bulk oxide glasses at room temperature, it gave a median 0.8 of the measured value, and 0.65 to 1.1 for eight in ten. About a quarter of those were measured as diffusivities, which we multiplied by our own heat capacities. For 19 oxide and nitride films the median was 0.8 too, but that range was 0.5 to 1.6, and it predicted the changes between one laboratory's films no better than assuming none. In–Zn and In–Ga–Zn oxides read 0.45 to 0.75, and no oxide of Hf or Zr could be checked. Other temperatures are nearly unchecked, and the cold values can be much lower still, as Si₃N₄'s was at 100 K.", "numerical_tests": "In tests on three to fourteen oxide cells each, other k-points, a higher cutoff or HSE06 moved the value at 300 K by under 2%. Twice the atoms moved Al₂O₃'s by 2%, and SiO₂'s by −1 ± 8%. VASP's force constants, with our own sum, agreed within 3% in two cells.", "at_300_k_w_per_m_k": 0.857, "its_standard_error_over_the_cells": 0.02, "by_cell_at_300_k_w_per_m_k": {"1": 0.848, "2": 0.9, "3": 0.88, "4": 0.807, "5": 0.889, "6": 0.82}, "thermal_diffusivity_at_300_k_mm2_per_s": 0.386, "by_temperature_w_per_m_k": {"100 K": 0.421, "150 K": 0.59, "200 K": 0.711, "250 K": 0.796, "300 K": 0.857, "400 K": 0.935, "500 K": 0.978, "600 K": 1.0}}, "minimum_thermal_conductivity": {"method": "Cahill and Pohl's formula, for comparison, with the speeds of sound from Voigt's averages of VASP's r²SCAN+rVV10 elastic constants. For those a learned potential proposed how the ions follow a strain.", "known_error": "For about 75 oxides and nitrides, the value at 300 K was a median 1.0 times the measured one, and 0.7 to 1.6 for eight in ten. Such cells' Young's moduli average about a fifth under the measured ones, so the speeds are probably a tenth low.", "longitudinal_and_transverse_speeds_km_per_s": [5.9, 3.19], "at_300_k_w_per_m_k": 1.0, "at_high_temperature_w_per_m_k": 1.2}, "thermodynamics": {"method": "Our harmonic sums over the same r²SCAN+rVV10 modes of our DFT code, at constant volume.", "known_error": "They weren't checked against measurements. They leave out anharmonicity, expansion, the glass transition and the configurational entropy.", "heat_capacity_j_per_g_k": {"100 K": 0.217, "150 K": 0.335, "200 K": 0.43, "250 K": 0.503, "300 K": 0.559, "400 K": 0.633, "500 K": 0.676, "600 K": 0.704}, "vibrational_entropy_at_300_k_j_per_k_and_mole_of_atoms": 18.0, "zero_point_energy_mev_per_atom": 75.5}, "vibrations": {"method": "Our sums over the same harmonic r²SCAN+rVV10 modes and Allen–Feldman diffusivities of our DFT code, with the cells pooled. A participation ratio is 1 where all atoms share a mode's energy equally.", "known_error": "They weren't checked against measurements. In four cells of various glasses, VASP's wavenumbers agreed within about 5 cm⁻¹ (root mean square). So small a cell describes the lowest band poorly, and overstates a localised mode's participation ratio.", "columns": ["per cent of the modes", "their mean diffusivity in mm²/s", "per cent of the conductivity at 300 K", "their mean participation ratio at Γ", "per cent of the infrared intensity at Γ, by the Born charges of every cell"], "by_wavenumber_per_cm": {"0 to 100": [7.1, 0.68, 17.3, 0.2, 1.2], "100 to 200": [16.9, 0.479, 28.0, 0.32, 5.7], "200 to 300": [15.9, 0.375, 19.1, 0.45, 10.0], "300 to 400": [14.9, 0.34, 14.6, 0.41, 15.3], "400 to 500": [12.5, 0.333, 10.3, 0.38, 15.0], "500 to 600": [8.9, 0.259, 4.9, 0.29, 11.3], "600 to 700": [7.5, 0.191, 2.4, 0.23, 11.8], "700 to 800": [8.2, 0.179, 2.0, 0.2, 15.9], "800 to 900": [6.3, 0.201, 1.4, 0.14, 11.2], "900 to 1000": [1.6, 0.098, 0.1, 0.05, 2.6], "1000 to 1100": [0.1, 0.008, 0.0, 0.02, 0.1]}}, "dielectric_response": {"method": "Perturbation theory in r²SCAN+rVV10 by our DFT code, on a shifted 2×2×2 mesh, with the ions' part from the harmonic modes at Γ. One soft mode can dominate that part in a cell, so these are medians over every cell.", "known_error": "These weren't themselves checked against measurements. In 356 oxide cells both constants were a median 2% above those of a method in VASP, whose static constant erred by about 25% against measured oxides. That one was 1.6 to 1.8 times too high for five of nine films with much La or Zr, and only 0.4 to 0.6 of the four highest measured constants, those of Nb₂O₅, SrTa₂O₆, LaLuO₃ and a bismuth borate.", "electronic_dielectric_constant": 3.14, "static_dielectric_constant": 11.6, "mean_born_charges_e": {"Al": 2.62, "O": -2.02, "Sr": 2.48, "Y": 3.55}}, "run_times": ["r²SCAN+rVV10 relaxation, perturbation theory with a field and Allen–Feldman sums in our DFT code, 6 runs (100 to 102 atoms): 323 to 522 s each on 16 vCPUs (AMD EPYC)."]}